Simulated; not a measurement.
{"formula": "Nb3Ga", "space_group": "Pm-3n", "property": "vacancy", "of": {"defect": "Ga vacancy", "ends_as": "Nb on Ga's site beside a vacancy of Nb", "charge": 0}, "method": {"name": "r²SCAN supercell, relaxed in a fixed cell", "program": "dft", "known_error": "In 25 pure metals the vacancy's energy was 0.3 eV from the measured one on average and up to 1.1 eV off; no alloy or metallic compound was checked, and of magnetic compounds only two oxides, whose O vacancies were 0.3 and 0.9 eV too high."}, "notes": ["It is in a supercell of 64 atoms that repeats every 10.3 Å.", "In the compound the chemical potential of Ga is at most its element's, and wherever it is lower, the vacancy costs less by as much."], "structure": {"cell": {"a": 5.164}, "sites": [["Nb", "6c", 0.25, 0, 0.5], ["Ga", "2a", 0, 0, 0]], "relaxed_in": "r²SCAN", "starting_structure": "a measured one from the Crystallography Open Database"}, "values": {"formation_energy_with_its_atom_put_in_its_element_eV": 2.49, "the_same_with_no_atom_moved_eV": 3.97, "element_as": "α-Ga (space group Cmce)", "change_of_net_moment_muB": 0.0}, "ground_state": {"method": "r²SCAN", "program": "dft", "energy_above_hull_meV_per_atom": 45, "magnetic_order": "none"}, "notes_on_the_results": {"notes": ["Relaxing moves the nearest atoms: 12 Nb by between 2.79 Å inwards and 0.07 Å outwards. One Nb atom moves into the empty site and leaves its own, so the defect is an antisite beside a vacancy of Nb. The distances that shorten by 0.4 Å or more, to under 3.6 Å, are 1 Nb–Nb from 5.16 to 2.88 Å, 4 Nb–Nb from 4.83 to 2.92 Å and 1 Nb–Nb from 5.77 to 2.99 Å.", "A learned potential (PET-OMat) gave DFT its first guess. It also pushed the atoms around this vacancy to look for other minima, and the lowest that it reached in that way led DFT to the form that counts. Such a search can miss a still lower one. Also relaxed: the same site from its first guess, 1.46 eV higher (its largest move is Nb's 0.02 Å). That comparison is only on the relaxation's coarser k-points."]}, "run_times": {"this_property": ["The learned potential PET-OMat, relaxations of a supercell with a vacancy (63 atoms, 1 defect position): 44 s on 16 vCPUs (AMD EPYC).", "r²SCAN relaxation in a fixed cell, 3 runs (3×3×3 k-mesh): from 22 s (63 atoms, 5 steps) to 1.9 min (63 atoms, 6 steps) on 16 vCPUs (AMD EPYC), summing to 3.8 min.", "r²SCAN single point, 7 runs: from 12 s (63 atoms, 3×3×3 k-mesh) to 3.3 min (64 atoms, 128 k-points) on 16 vCPUs (AMD EPYC), summing to 12 min.", "r²SCAN single point, 2 runs (8 atoms): 6 s (6×6×6 k-mesh) and 10 s (1,024 k-points) on 4 vCPUs (AMD EPYC).", "Together these used 4.5 vCPU-hours.", "Its runs, timed or not, include those on the perfect crystal, but not any shared ones behind its element's energy."]}}